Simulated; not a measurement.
{"formula": "GaSe2", "space_group": "P-1", "property": "lattice thermal conductivity", "of": {"temperature_K": 300}, "method": {"name": "harmonic phonons by finite displacements in r²SCAN+rVV10", "program": "Our DFT code for the forces and phonopy 4.13 for the interpolation, with our own scripts for the force constants and sums", "known_error": "In our tests of r²SCAN, 11 of 136 crystals with a measured structure had an imaginary mode, and in 7 crystals whose lowest mode was at 20i to 73i cm⁻¹, VASP's lay within 9 cm⁻¹ of it."}, "notes": ["Wavevectors q are in the reciprocal axes of the conventional cell."], "caution": "Some of these results are doubtful; see the notes after them.", "structure": {"cell": {"a": 3.874, "b": 5.963, "c": 7.444, "alpha": 112.6, "beta": 100.64, "gamma": 91.3}, "sites": [["Ga", "2i", 0.1842, 0.3622, 0.3104], ["Se", "2i", 0.0975, 0.3033, 0.9743], ["Se", "2i", 0.2774, 0.7881, 0.5628]], "relaxed_in": "r²SCAN+rVV10", "starting_structure": "a calculated one from the Alexandria database"}, "values": {"conductivity_W_per_m_K": null}, "ground_state": {"method": "r²SCAN+rVV10", "program": "our DFT code", "energy_above_hull_meV_per_atom": 98, "magnetic_order": "none"}, "notes_on_the_results": {"notes": ["No conductivity was calculated, since the Boltzmann equation needs every phonon to be real.", "There are imaginary modes at 1 of the 8 wavevectors that were calculated. The lowest calculated mode is 13i cm⁻¹ at q = (0, 1/2, 1/2). It has 87% of its kinetic energy on Se and 13% on Ga. Se moves furthest. So the crystal would probably distort at 0 K, unless zero-point motion prevents it. Heat can make such a structure stable, which harmonic phonons can't show.", "The remaining notes are on the crystal's structure and ground state.", "At its size, the gap in r²SCAN+rVV10 is typically 20 to 40% too narrow, by our tests, and can be under half the real one."]}, "run_times": {"this_property": ["Our DFT code, r²SCAN+rVV10 single point, 82 runs: from 11 s (6 atoms, 432 k-points) to 52 s (12 atoms, 216 k-points) on 16 vCPUs, summing to 36 min.", "Our DFT code, r²SCAN DFPT permittivity and Born charges with their ground state (6 atoms, 160 k-points, further k-points of its own for the field's response): 83 s on 16 vCPUs (AMD EPYC).", "phonopy, phonon spectrum and thermal properties from given force constants (6 atoms): 2 s on 4 vCPUs (AMD EPYC).", "phonopy, phonon density of states from given force constants (6 atoms): 2 s on 4 vCPUs (AMD EPYC).", "Together these used 10 vCPU-hours."]}}